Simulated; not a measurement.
{"formula": "K4PbO4", "space_group": "P-1", "property": "spin–orbit splittings at the band edges", "method": {"name": "r²SCAN with spin–orbit coupling", "program": "dft", "known_error": "In our tests on 11 semiconductors with no atom heavier than tellurium, r²SCAN's split-off energies were typically 5% under the measured ones (in Carrier and Wei, arXiv:cond-mat/0403409), while its gaps are usually too narrow, and its spin splittings have had only one test against measurement (Sakano et al., arXiv:1205.3005)."}, "notes": ["The bands, and so the gap, were made self-consistent with spin–orbit coupling, with no atom moved.", "The crystal has an inversion, which with time reversal keeps every level twofold, so no band's spins are split.", "Coordinates of k are in the reciprocal axes of the conventional cell.", "The remaining notes are on the crystal's structure and ground state.", "The gap in r²SCAN is typically 20 to 30% too narrow, by our tests."], "values": {"r²SCAN_gap_without_the_coupling_eV": 2.24, "r²SCAN_gap_with_the_coupling_eV": 2.25, "valence_top_at": "zone-boundary point k = (0.5, 0.5, 0)", "conduction_bottom_at": "Γ", "valence_spin_splitting_meV": 0, "valence_spin_splitting_coefficient_α_eV_Å": 0, "conduction_spin_splitting_meV": 0, "conduction_spin_splitting_coefficient_α_eV_Å": 0}, "structure": {"cell": {"a": 6.586, "b": 6.578, "c": 9.886, "alpha": 71.59, "beta": 79.6, "gamma": 67.54}, "sites": [["K", "2i", 0.2282, 0.4565, 0.1109], ["K", "2i", 0.2446, 0.2593, 0.5224], ["K", "2i", 0.2537, 0.9126, 0.3249], ["K", "2i", 0.2728, 0.0136, 0.9379], ["Pb", "2i", 0.2824, 0.6529, 0.7449], ["O", "2i", 0.0256, 0.7978, 0.8825], ["O", "2i", 0.1321, 0.6587, 0.5762], ["O", "2i", 0.4766, 0.8581, 0.6941], ["O", "2i", 0.4779, 0.3312, 0.8609]], "relaxed_in": "r²SCAN", "starting_structure": "a measured one from the Crystallography Open Database"}, "ground_state": {"method": "r²SCAN", "program": "dft", "energy_above_hull_meV_per_atom": 0, "magnetic_order": "none"}, "notes_on_the_results": {"notes": ["Without the coupling, neither edge is a threefold level that lies clear of the other bands, so no split-off energy is given."]}, "run_times": {"this_property": ["r²SCAN+SOC single point with band energies (18 atoms, 24 k-points, with a search for the band edges over many further k-points): 22 s on 16 vCPUs (AMD EPYC)."]}}